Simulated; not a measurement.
{"formula": "SrAuSn2", "space_group": "Cmcm", "property": "Raman spectrum", "method": {"name": "harmonic modes at Γ, from force constants by perturbation theory in r²SCAN", "program": "The DFT code, with our own scripts for the modes and their symmetries", "known_error": "In our tests on 8 metals, half of 23 measured Raman lines were met within 2.1%, but three were 13 to 15% off; none of those crystals had an imaginary mode at Γ."}, "notes": ["The lines' areas aren't calculated.", "A negative frequency is an imaginary one.", "The k-points can move a metal's low modes far: in our tests a denser mesh raised one by half in one metal, and made a large imaginary one real in another.", "Wavevectors q are in the reciprocal axes of the conventional cell.", "The values leave out spin–orbit coupling.", "The remaining notes are on the crystal's structure and ground state.", "r²SCAN puts grey tin, the reference for Sn, about 0.1 eV per atom too far below white tin, the metal (against the real difference in Mehl et al., arXiv:2010.07168). So a metal's formation energy can be about 0.1 eV too high for each Sn atom, as our fit to measured intermetallics also finds, with a wide scatter. That changes its energy above the hull only where elemental Sn is a competing phase."], "caution": "Some of these results are doubtful; see the notes after them.", "values": {"lines_allowed_by_symmetry": 12, "strongest_line_cm-1": null, "strongest_line_percent_of_area": null, "strongest_line_efficiency_1e-9_per_cm_per_sr": null, "total_efficiency_1e-9_per_cm_per_sr": null, "lines": [{"frequency_cm-1": -28, "symmetry": "B1g", "kinetic_energy_and_motion": "Sn 81%"}, {"frequency_cm-1": 23, "symmetry": "B3g", "kinetic_energy_and_motion": "Au 85%"}, {"frequency_cm-1": 24, "symmetry": "B1g", "kinetic_energy_and_motion": "Au 71%, Sn 24%"}, {"frequency_cm-1": 78, "symmetry": "Ag", "kinetic_energy_and_motion": "Sr 83%"}, {"frequency_cm-1": 81, "symmetry": "B3g", "kinetic_energy_and_motion": "Sr 95%"}, {"frequency_cm-1": 88, "symmetry": "Ag", "kinetic_energy_and_motion": "Au 79%"}, {"frequency_cm-1": 93, "symmetry": "B1g", "kinetic_energy_and_motion": "Sr 87%"}, {"frequency_cm-1": 99, "symmetry": "Ag", "kinetic_energy_and_motion": "Sn 95%"}, {"frequency_cm-1": 139, "symmetry": "B1g", "kinetic_energy_and_motion": "Sn 83%"}, {"frequency_cm-1": 143, "symmetry": "B3g", "kinetic_energy_and_motion": "Sn 84%"}, {"frequency_cm-1": 179, "symmetry": "B3g", "kinetic_energy_and_motion": "Sn 98%"}, {"frequency_cm-1": 190, "symmetry": "Ag", "kinetic_energy_and_motion": "Sn 90%"}], "optical_modes_by_where_symmetry_allows_them": {"Raman": "4Ag + 4B1g + 4B3g", "infrared": "3B1u + 3B2u + 3B3u"}}, "structure": {"cell": {"a": 4.701, "b": 20.272, "c": 4.641}, "sites": [["Sr", "4c", 0, 0.1071, 0.25], ["Au", "4c", 0, 0.3286, 0.25], ["Sn", "4c", 0, 0.4605, 0.25], ["Sn", "4c", 0, 0.7505, 0.25]], "relaxed_in": "r²SCAN", "starting_structure": "a calculated one from the Materials Cloud three-dimensional crystals database, as copied in the data set Massive Atomic Diversity"}, "ground_state": {"method": "r²SCAN", "program": "dft", "energy_above_hull_meV_per_atom": 10, "magnetic_order": "none"}, "notes_on_the_results": {"notes": ["In r²SCAN the crystal has no gap, so any laser would be in resonance.", "An imaginary frequency means that in r²SCAN the crystal would distort along that vibration. Moving the atoms along the vibration at 28i cm⁻¹ would lower the space group to P2_1/m.", "Its harmonic spectrum, by frozen waves, has a mode of 29i cm⁻¹ at q = (0, 1/2, 0), so the crystal may distort at 0 K, and all of this is for the undistorted structure."]}, "run_times": {"this_property": ["r²SCAN DFPT Γ-point phonons with their ground state (8 atoms, 432 k-points): 16 min on 16 vCPUs (AMD EPYC)."]}}